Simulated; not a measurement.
{"material": "amorphous ZrO₂", "defect": "Y in place of Zr", "method": "These results are calculated by density functional theory, in the hybrid HSE06 unless a key names another functional. The film is modelled by 6 periodic cells, with no surface, which were chosen from 12 for a low energy and a wide gap. First the learned potential PET-MAD-S 1.6 quenched them from the melt at about 70 K/ps, with springs to keep hot anions from pairing. r²SCAN then aged each by keeping whichever of over 100 local disturbances lowered it, and r²SCAN+rVV10 relaxed it to zero stress. Plain r²SCAN then relaxed its atoms once more. Each site is a random Zr atom of a cell. The film only relaxes about the defect, and isn't melted or annealed with it, so an impurity that was there during growth may be bonded otherwise. Our plane-wave PAW DFT code relaxed each charge at fixed volume and spin, first in r²SCAN (500 eV) from distorted starts and from the neighbouring charges' structures, and then in HSE06 (450 eV) from the best of those, at Γ. Spin–orbit coupling and zero-point motion are left out. Charged cells have Kumagai and Oba's correction, and vertical levels that of Gake et al., both in our own code, with the film's dielectric constants from perturbation theory in r²SCAN, at Γ in one to three of its cells.", "known_error": "In our tests, mostly on vacancies, H and main-group guests in oxides and nitrides, a site's thermodynamic level in HSE06 moved by 0.05 eV in VASP at the same structures (root mean square), by 0.2 in a cell four times as large, and by 0.2 with 60% more starts, which moved a mean of six sites by 0.1. Most hardly moved, and a few by 1 eV or more. Those starts moved HSE06's vertical levels by 0.4 eV, and formation energies in both HSE06 and r²SCAN by 0.2, apart from two sites in Si₃N₄. Where we compared them, HSE06's gaps of such cells lay from about 1.5 eV under measured ones (SiO₂ and AlN) to about 1 over (Nb₂O₅), so whether a level near an edge is in a real film's gap isn't settled.", "check_against_measurements": "In HSE06, eleven vertical levels in amorphous oxides were 0.9 eV from measured absorption, photoemission and detrapping energies (root mean square), which misses our bar of 0.6, though an absorption also has the attraction that these leave out. The error in a change was 1.2 eV, against 2.1 for predicting none. HSE06's thermodynamic levels in two silicate glasses failed against redox potentials in melts: under 80% of pairs were in order, and changes were worse than predicting none. A melt compensates each charge and these cells don't, and the errors follow the defect's charge, by about 1 eV for each unit.", "definitions": "A level is the Fermi level at which two relaxed charges are equal in energy, whatever barrier lies between them. A vertical level keeps the atoms of its first charge, and has no attraction between electron and hole. Each method's edges are its own highest filled and lowest empty levels of the same cell with nothing added. They can be tail states, and they and the film's own traps can lie on the miscoordinated atoms that a fast quench leaves. U is the level at which a charge gains an electron less that at which it loses one. It is given only at sites where every carrier is on or beside the defect, and the spin on the Y changes in both steps with no bond between anions made or broken, so its mean needn't be the difference of the mean levels. A carrier counts as spread if under about half of it lies in a sphere of 15 atoms' volume. So small a cell can't hold a shallow, hydrogen-like state. A state with no unpaired electron is spin-restricted. Each method has its own state of each charge, which is the lowest that it found, except that one with a spread carrier has to be 0.7 eV lower to count, and one with a carrier trapped elsewhere 0.5 eV. Charges that weren't tried can be lower, as the film itself can trap further carriers. A bond is any contact within 0.45 Å of the covalent radii's sum that no third atom bridges at over 80°. Formation energies have the Fermi level at the method's own valence edge, and exchange atoms with hcp Y and ω-Zr. They leave out what the glass itself gained, where undoing the defect shows a gain. If the Y held all the change, its formal valence would be the charge plus 4. An atom's spin or share is that in its Voronoi cell.", "charges_tried": ["0", "−1"], "site": "4 of 6", "place_angstrom": [2.4, 5.25, 0.23], "bonds_of_the_Zr_that_was_there_in_r2scan": "O at 1.95, O at 2.02, O at 2.03, O at 2.06, O at 2.13 Å", "the_host_cells_atoms_by_number_of_bonds_in_r2scan": {"O": {"2": 1, "3": 39, "4": 31, "5": 1}, "Zr": {"5": 1, "6": 10, "7": 18, "8": 6, "9": 1}}, "structure_before_relaxing_made_from_the_r2scan_host": {"lattice_angstrom": [[11.041, -0.107, 0.122], [-0.105, 10.782, 0.028], [0.122, 0.026, 10.953]], "positions_angstrom": {"O1": [5.51, 8.08, 8.32], "O2": [8.86, 9.59, 6.84], "O3": [7.61, 2.28, 3.08], "O4": [1.16, 2.98, 8.62], "O5": [11.15, 0.5, 3.02], "O6": [10.38, 8.75, 3.16], "O7": [1.52, 3.02, 2.98], "O8": [6.47, 6.99, 5.69], "O9": [3.62, 4.67, 4.07], "O10": [1.68, 5.75, 6.64], "O11": [10.13, 2.62, 3.97], "O12": [0.01, 10.02, 5.31], "O13": [8.97, 2.96, 6.81], "O14": [3.44, 6.19, 1.74], "O15": [5.95, 10.81, 1.0], "O16": [10.96, 1.45, 0.61], "O17": [1.36, 7.7, 2.43], "O18": [6.65, 10.37, 7.87], "O19": [3.98, 9.47, 10.57], "O20": [6.3, 4.5, 7.44], "O21": [0.98, 7.93, 10.6], "O22": [0.72, 5.46, 1.34], "O23": [4.55, 5.43, 10.55], "O24": [4.47, 9.23, 6.11], "O25": [5.47, 8.26, 1.84], "O26": [9.02, 11.32, 9.09], "O27": [6.74, 1.75, 6.03], "O28": [7.2, 5.17, 1.77], "O29": [3.93, 6.95, 5.13], "O30": [5.68, 6.32, 3.46], "O31": [2.52, 0.99, 10.52], "O32": [7.64, -1.32, 10.39], "O33": [5.76, 2.84, 0.75], "O34": [9.82, 8.29, 8.94], "O35": [1.56, 7.88, 5.03], "O36": [2.75, 9.08, 8.3], "O37": [1.91, 10.08, 1.52], "O38": [4.08, 3.5, 6.29], "O39": [7.22, 4.72, 9.86], "O40": [0.88, 5.55, 4.19], "O41": [8.94, 8.22, 0.98], "O42": [7.56, 8.13, 3.37], "O43": [6.88, 9.59, 5.28], "O44": [6.84, 4.45, 4.73], "O45": [9.06, 0.79, 5.12], "O46": [0.67, 7.89, 7.31], "O47": [8.34, 10.53, 2.71], "O48": [5.5, -0.41, 3.36], "O49": [9.83, 6.15, 10.54], "O50": [5.21, 0.97, 9.47], "O51": [3.99, 3.34, 8.91], "O52": [4.86, 1.91, 4.15], "O53": [9.47, 3.35, 9.7], "O54": [9.57, 6.08, 2.7], "O55": [1.84, 5.56, 9.3], "O56": [7.26, 2.23, 8.6], "O57": [9.19, 7.46, 5.36], "O58": [6.47, 7.07, 10.67], "O59": [8.13, 1.59, 0.54], "O60": [2.18, 0.72, 4.27], "O61": [10.13, 5.5, 7.65], "O62": [3.83, 1.21, 1.72], "O63": [4.37, 0.84, 7.04], "O64": [9.39, 4.86, 4.84], "O65": [3.43, 8.74, 3.34], "O66": [2.5, 3.34, 0.59], "O67": [1.54, 2.87, 5.88], "O68": [10.7, 0.94, 7.19], "O69": [9.55, 3.51, 1.63], "O70": [7.68, 6.7, 8.24], "O71": [0.52, 10.59, 9.18], "O72": [4.08, 5.98, 7.49], "Zr73": [10.72, 9.62, 7.65], "Zr74": [2.8, 7.58, 6.77], "Zr75": [7.3, 9.25, 1.59], "Zr76": [3.0, 2.78, 4.47], "Zr77": [8.45, 4.33, 8.25], "Zr78": [0.15, 6.69, 9.0], "Zr79": [5.44, 2.51, 7.7], "Zr80": [7.26, 0.61, 10.04], "Zr81": [8.38, 7.53, 10.12], "Zr82": [1.66, 1.44, 1.62], "Zr83": [7.89, 3.7, 0.48], "Zr84": [10.78, 4.38, 3.03], "Zr85": [10.85, 1.71, 9.5], "Zr86": [5.32, 11.05, 5.41], "Zr87": [4.04, 9.83, 1.67], "Zr88": [5.87, 1.57, 2.38], "Zr89": [5.1, 5.24, 5.52], "Zr90": [5.41, 8.26, 4.19], "Zr91": [10.85, 6.29, 5.84], "Zr92": [1.23, 9.45, 3.61], "Zr93": [1.96, 9.71, 10.28], "Zr94": [7.88, 6.15, 3.91], "Zr95": [2.4, 4.1, 7.58], "Zr96": [9.0, 9.47, 4.52], "Zr97": [5.48, 6.19, 1.32], "Zr98": [2.59, 6.54, 3.58], "Zr99": [8.26, 3.01, 4.91], "Zr100": [0.26, 1.38, 5.06], "Zr101": [9.49, 1.45, 2.2], "Zr102": [7.15, 8.35, 7.05], "Zr103": [4.1, 2.28, 10.67], "Zr104": [10.69, 7.28, 1.55], "Zr105": [8.44, 0.9, 7.16], "Zr106": [4.62, 9.93, 8.41], "Zr107": [5.67, 6.0, 8.92], "Y108": [2.4, 5.25, 0.23]}}, "gap_in_hse06_ev": 4.98, "gap_in_r2scan_ev": 3.82, "levels": [{"charges": "0/−1", "above_valence_edge_in_hse06_ev": 1.02, "below_conduction_edge_in_hse06_ev": 3.96, "above_valence_edge_in_r2scan_ev": 0.37, "notes_on_hse06": ["Here a carrier lies mainly on the film's atoms beyond the defect's first neighbours at charge 0, in a trap that the film has anyway or that the defect made."]}], "states_in_hse06": [{"charge": "0", "unpaired_electrons": 1, "carriers": "some trapped elsewhere in the film", "lowest_of_the_charges_tried_at_fermi_levels": "below 1.02 eV", "formation_energy_in_r2scan_ev": 2.18, "bonds_of_the_added_Y": "O at 2.14, O at 2.15, O at 2.18, O at 2.20, O at 2.23, O at 2.94 Å", "atoms_with_most_spin": [{"atom": "O6", "spin": 0.49, "from_the_added_atom_angstrom": 5.3, "bonds": "Zr at 2.12, Zr at 2.22, Zr at 2.25 Å"}, {"atom": "O17", "spin": 0.46, "from_the_added_atom_angstrom": 3.5, "bonds": "Zr at 2.07, Zr at 2.15, Zr at 2.15 Å"}], "other_minima": [{"uncorrected_energy_over_this_in_hse06_ev": 0.33, "unpaired_electrons": 1}], "unpaired_electrons_tried_in_either_method": [1], "starts": {"HSE06": 3, "r²SCAN": 8}, "largest_force_ev_per_angstrom": 0.014, "relaxed_positions_of_atoms_that_moved_over_0.15_angstrom": {"O6": [10.5, 8.71, 3.06], "O10": [1.76, 5.71, 6.49], "O14": [3.45, 6.33, 1.82], "O17": [1.22, 7.72, 2.51], "O24": [4.68, 9.24, 6.16], "O28": [7.08, 5.04, 1.71], "O55": [1.79, 5.59, 9.08], "O70": [7.63, 6.88, 8.23], "Zr102": [6.98, 8.46, 7.06], "Zr104": [10.62, 7.18, 1.46]}}, {"charge": "−1", "unpaired_electrons": 0, "lowest_of_the_charges_tried_at_fermi_levels": "above 1.02 eV", "formation_energy_in_r2scan_ev": 2.55, "correction_included_in_hse06_ev": 0.08, "bonds_of_the_added_Y": "O at 2.13, O at 2.16, O at 2.18, O at 2.18, O at 2.24, O at 3.00 Å", "unpaired_electrons_tried_in_either_method": [0], "starts": {"HSE06": 1, "r²SCAN": 6}, "largest_force_ev_per_angstrom": 0.034, "relaxed_positions_of_atoms_that_moved_over_0.15_angstrom": {"O10": [1.75, 5.72, 6.51], "O28": [7.06, 4.99, 1.68], "O33": [5.77, 2.71, 0.65], "O55": [1.79, 5.56, 9.1], "Zr94": [7.93, 6.21, 4.09]}}]}